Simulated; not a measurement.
{"formula": "CsYCuBr6", "space_group": "P1", "property": "magnetic ground state among collinear orders", "method": {"name": "r²SCAN+U+rVV10 (U = 3 eV on Cu)", "program": "dft", "known_error": "It can choose the wrong order, or give one to a crystal that really has none, and on three antiferromagnets of divalent Cu in our tests, r²SCAN with a U made the strongest coupling 1.3 to 1.9 times the measured one. Its competing phases and elements may have used any of our builds. Put on one zero, their energies agreed within 0.13 meV per atom in nine of ten, but about one magnetic run in fifty ended in another state."}, "notes": ["The moments are spins alone, and a site's is that within a sphere whose radius is about 0.4 of its atom's shortest bond.", "A label such as Br1 counts that element's sites, in the structure's order.", "In our tests on five chlorides and bromides, the gap in r²SCAN with a U was up to 1.5 eV too narrow."], "caution": "Some of these results are doubtful; see the notes after them.", "structure": {"cell": {"a": 6.67, "b": 6.615, "c": 7.088, "alpha": 93.51, "beta": 101.38, "gamma": 103.1}, "sites": [["Cs", "1a", 0, 0, 0], ["Y", "1a", 0.4621, 0.5642, 0.5366], ["Cu", "1a", 0.8651, 0.286, 0.4269], ["Br", "1a", 0.0833, 0.5618, 0.2783], ["Br", "1a", 0.1885, 0.1846, 0.5788], ["Br", "1a", 0.4206, 0.7892, 0.8482], ["Br", "1a", 0.5517, 0.3436, 0.2135], ["Br", "1a", 0.6849, 0.9043, 0.3907], ["Br", "1a", 0.8027, 0.4417, 0.7445]], "relaxed_in": "r²SCAN+U+rVV10 (U = 3 eV on Cu)", "starting_structure": "a calculated one from the Alexandria database"}, "values": {"magnetic_order": "ferromagnetic", "kind_of_order_is_decided_in_this_method": false, "net_moment_μB_per_formula_unit": 1.0, "magnetisation_T": 0.039, "site_moments_μB": {"Cu": 0.48, "Br1": 0.08, "Br2": 0.1, "Br4": 0.1, "Br5": 0.06}, "list_of_orders": [{"order": "spins opposed in none of the Cu–Cu pairs at 6.61 Å, all at 6.67 Å and none at 7.09 Å", "energy_meV_per_magnetic_atom": -0.1}, {"order": "spins opposed in none of the Cu–Cu pairs at 6.61 Å, none at 6.67 Å and all at 7.09 Å", "energy_meV_per_magnetic_atom": 0.0}, {"order": "parallel spins", "energy_meV_per_magnetic_atom": 0}, {"order": "spins opposed in none of the Cu–Cu pairs at 6.61 Å, all at 6.67 Å and all at 7.09 Å", "energy_meV_per_magnetic_atom": 0.2}, {"order": "spins opposed in all of the Cu–Cu pairs at 6.61 Å, all at 6.67 Å and all at 7.09 Å", "energy_meV_per_magnetic_atom": 0.4}]}, "ground_state": {"method": "r²SCAN+U+rVV10", "program": "dft", "energy_above_hull_meV_per_atom": 56}, "notes_on_the_results": {"notes": ["By their coarse meshes of k-points, the list's energies can be several meV off.", "The lowest orders that were compared lie within 1 meV per magnetic atom of each other, so in this method the crystal would order only below about 10 K, if at all, unless other pairs of spins couple more strongly.", "The crystal's relaxation moved far from the starting structure.", "The magnetic order is undecided, since the lowest states are too close to rank with confidence. One of them has opposed spins and no net moment, and the values are for another.", "No state is clearly lower than this one, of those found from 13 collinear starts. The list's distances and energies, per Cu, are from rougher runs with fewer k-points, on the structure relaxed from parallel spins. With the full k-points, and relaxed only where that promised a gain, the best other state lies 0.1 meV per Cu lower. That is so slight that parallel spins are shown by convention. The gap depends on the order: in r²SCAN+U+rVV10 and on the same k-points, another state, with opposed spins and no net moment, has a gap that is 0.09 eV wider. The list leaves out further states, from +0.6 up.", "The electrons with a U may settle in several states, and this is the lowest that a search found in this cell."]}}